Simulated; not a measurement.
{"formula": "SrLa2Ag3", "space_group": "P4/mmm", "property": "electron–phonon coupling and superconductivity", "method": {"name": "Harmonic phonons and their coupling to the electrons by linear response in r²SCAN, without spin–orbit coupling, and then the isotropic Eliashberg equations, with an assumed μ* of 0.13, the conventional value (arXiv:cond-mat/9604124), which we take at the phonons' root mean square energy", "program": "dft", "known_error": "In our tests on 39 superconductors it gave 0.3 to 5.5 times the measured transition temperature, and typically 1.3 times, on 20 its λ was typically 1.5 times the value inferred from experiment, and a few metals that hardly superconduct, or don't, got transitions of up to 12 K."}, "notes": ["The mesh of phonons stands for a supercell 12 Å wide. The electrons' smearing of 0.4 eV, with which the phonons were calculated, can hide a weak charge-density wave. For the sums over the Fermi surface, the phonons and their coupling were interpolated onto a much denser mesh.", "Our own script gets the gap at 0 K, which is Δ and not 2Δ, from the isotropic transition by Mitrović's fit, the coherence length from that gap, and the penetration depth from λ and the plasma energy, as means over directions for a crystal without defects."], "caution": "Some of these results are doubtful; see the notes after them.", "structure": {"cell": {"a": 3.838, "c": 11.587}, "sites": [["Sr", "1a", 0, 0, 0], ["La", "2g", 0, 0, 0.3348], ["Ag", "1d", 0.5, 0.5, 0.5], ["Ag", "2h", 0.5, 0.5, 0.1823]], "relaxed_in": "r²SCAN", "starting_structure": "a calculated one from the Alexandria database"}, "values": {"electron_phonon_coupling_lambda": 0.59, "lambda_by_the_element_that_moves": {"Sr": 0.05, "La": 0.21, "Ag": 0.32}, "three_lowest_branches_share_of_lambda_percent": 37, "most_strongly_coupled_share_of_the_zone_that_gives_half_of_lambda_percent": 41, "superconducting_temperature_K": 0.99, "superconducting_temperature_at_other_mu_star_K": {"0.10": 1.5, "0.16": 0.61}, "superconducting_temperature_anisotropic_K": 1.0, "superconducting_temperature_by_mcmillans_formula_K": 1.1, "superconducting_temperature_by_allen_and_dynes_formula_K": 1.2, "superconducting_gap_meV": 0.15, "gap_spread_percent": 26, "london_penetration_depth_nm": 58, "coherence_length_nm": 450, "sommerfeld_coefficient_with_phonon_enhancement_mJ_per_K2_per_mol_of_formula_units": 17, "states_of_both_spins_at_fermi_level_per_eV_per_atom": 0.77, "plasma_energy_eV": 4.3, "root_mean_square_fermi_speed_1e6_m_per_s": 0.51, "coupling_weighted_logarithmic_mean_phonon_energy_meV": 6.6, "coupling_weighted_root_mean_square_phonon_energy_meV": 8.2, "lambda_times_mean_square_phonon_energy_meV2": 39, "phonon_energy_below_which_half_of_lambda_lies_meV": 6.6, "highest_phonon_energy_meV": 15}, "ground_state": {"method": "r²SCAN", "program": "dft", "energy_above_hull_meV_per_atom": 19, "magnetic_order": "none"}, "notes_on_the_results": {"notes": ["The anisotropic transition temperature is from equations that let the gap vary over the Fermi surface, and follow the density of states away from the Fermi level. At a quarter of that temperature, the middle 90% of the states at the Fermi level have gaps of 0.13 to 0.17 meV, a spread of 26% of their mean.", "With an eighth of the points on the mesh for the Fermi surface, λ comes out 1% higher, and the transition within 0.1 K. The full mesh's density of states is within 3% of the converged one. The phonons' own mesh wasn't refined. The phonons were calculated directly at none of the wavevectors that would double the primitive cell, so an instability there could be missed."]}, "run_times": {"this_property": ["r²SCAN single point, 2 runs (6 atoms): 7 s (50 k-points) and 19 s (486 k-points) on 4 vCPUs (Intel Xeon).", "r²SCAN relaxation (6 atoms, 256 k-points, 2 steps): 13 s on 4 vCPUs (Intel Xeon).", "r²SCAN DFPT electron–phonon coupling with its ground state, Boltzmann resistivity and Eliashberg equations (6 atoms, 243 k-points, 9-point q-mesh, 4,608-point fine k- and q-mesh): 52 min on 60 vCPUs (Intel Xeon).", "Together these used 52 vCPU-hours."]}}